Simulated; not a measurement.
{"formula": "Cs3As5O9", "space_group": "P31m", "property": "refractive index and optical absorption", "method": {"name": "r²SCAN by independent particles, moved to HSE06's gap, without excitons, local fields, phonons or spin–orbit coupling", "program": "dft", "known_error": "In our tests on 54 crystals with direct gaps over 1.2 eV, it missed the refractive index measured below the gap by 3% on average, while Abbe numbers were about a quarter too high, and absorption near the edge was often only half the measured."}, "notes": ["The remaining notes are on the crystal's structure and ground state.", "The gap in r²SCAN is typically 20 to 30% too narrow, by our tests."], "structure": {"cell": {"a": 8.586, "c": 6.039}, "sites": [["Cs", "3c", 0.3703, 0, 0], ["As", "2b", "1/3", "2/3", 0.473], ["As", "3c", 0.7385, 0, 0.5046], ["O", "3c", 0.6822, 0, 0.2386], ["O", "6d", 0.1839, 0.7123, 0.629]], "relaxed_in": "r²SCAN", "starting_structure": "a measured one from the Crystallography Open Database"}, "values": {"refractive_index_at_long_wavelengths": 1.74, "electronic_permittivity": 3.04, "refractive_index_at_589_nm": 1.78, "refractive_index_at_589_nm_by_polarisation": {"across c": 1.79, "along c": 1.76}, "birefringence_at_long_wavelengths": 0.019, "birefringence_at_589_nm": 0.027, "abbe_number": 29, "onset_of_direct_absorption_at_1_per_μm_eV": 4.61, "onset_above_band_gap_eV": 0.15, "onset_of_direct_absorption_at_10_per_μm_eV": 4.96, "direct_absorption_at_589_nm_per_μm": 0, "efficiency_of_an_ideal_solar_cell_0.5_μm_thick_by_direct_absorption_percent": 0.0}, "ground_state": {"method": "r²SCAN", "program": "dft", "energy_above_hull_meV_per_atom": 0, "magnetic_order": "none"}, "notes_on_the_results": {"notes": ["Every transition is moved up by 0.78 eV, which makes the least direct gap 4.53 eV, as in HSE06. The band gap in HSE06 is 4.46 eV, and without phonons nothing is absorbed between the two.", "The transition across r²SCAN's least direct gap, at A, is weak: its Kane energy 2|p|²/m is 0.57 eV, as a mean over polarisations (0.86 across c and 0.00 along c). That is summed over the 2 transitions within about 0.03 eV of the lowest. The first transition at that point whose mean Kane energy is 1 eV or more lies 0.99 eV higher.", "Some polarisation reaches 1 per μm at 4.57 eV, and at 4.97 eV all of them do, a spread of 0.39 eV. By axis, it is first reached at 4.57 eV across c and 4.97 eV along c.", "Up to 12 eV, the mean ε₂, smoothed, has 5 peaks, of which the lowest in energy and the most prominent are 1.6 at 5.1 eV, 3.3 at 6.3 eV, 2.8 at 7.3 eV and 3.2 at 10.7 eV.", "The onsets share the error of HSE06's gap. In our tests on crystals other than halides to which it gave 4 to 6 eV, HSE06 missed 14 measured band gaps by 0.4 eV on average, nearly always too narrow, and 28 edges of absorption by as much, either way."]}, "run_times": {"this_property": ["HSE06 single point with band energies (17 atoms, 12 k-points, bands at 2 k-points): 16 s on 16 vCPUs (AMD EPYC).", "r²SCAN single point with independent-particle optics, 2 runs (17 atoms, 80 k-points): 37 s (1 k-point for the optics, 37 empty bands) and 20 min (72 empty bands) on 4 vCPUs (AMD EPYC).", "Together these used 86 vCPU-minutes."]}}